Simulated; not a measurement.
{"formula": "C5H8ClN5O6", "space_group": "P-1", "property": "orbital make-up of the electronic states", "method": {"name": "r²SCAN+rVV10, with Löwdin's projections of the states", "program": "our DFT code", "known_error": "In our tests on 61 crystals, our DFT code and VASP agreed within 0.05 eV on a centre and 1 point on a share nine times in ten, but another choice of orbitals often changes a share by 10 to 60% of itself, and typically moves a centre by 0.1 eV, or by 0.3 for an early metal's d and 0.7 for a metal's p."}, "notes": ["Our DFT code projects the states on free atoms' orbitals, made orthogonal by Löwdin's method, and our own script averages over energy, so counts and shares are approximate.", "A shell's centre is the mean energy of the middle 80% of its filled states, over all its element's atoms, and its marks are the means around their 10% and 90% points. Its count includes its share of the bonds, so a formally empty shell has one too.", "Energies are from the valence-band top, and states are counted down to −12 eV. A shell may have gaps between its marks, so its centre is a mean and needn't be a level. Weight in a distant band can pull a mark far out, and the centre too.", "The shares of the highest filled and the lowest empty state are means over any states that are degenerate with them. Those within 0.3 eV can differ, since a flatter band nearby can outweigh that state.", "The rest of the states lies in shells that aren't named, such as most elements' outer s, or in no orbital, as between the atoms.", "The remaining notes are on the crystal's structure and ground state.", "In a crystal of molecules, the gap in r²SCAN+rVV10 was typically 35 to 45% narrower than by G₀W₀ in our tests."], "caution": "Some of these results are doubtful; see the notes after them.", "structure": {"cell": {"a": 4.772, "b": 9.715, "c": 9.907, "alpha": 99.76, "beta": 96.39, "gamma": 90.96}, "sites": [["C", "2i", 0.0029, 0.4315, 0.1968], ["C", "2i", 0.0728, 0.2698, 0.5345], ["C", "2i", 0.1012, 0.2557, 0.0386], ["C", "2i", 0.1218, 0.4966, 0.6895], ["C", "2i", 0.2205, 0.479, 0.1288], ["H", "2i", 0.0517, 0.9126, 0.5924], ["H", "2i", 0.0961, 0.1549, 0.9735], ["H", "2i", 0.1486, 0.6675, 0.2998], ["H", "2i", 0.21, 0.7709, 0.837], ["H", "2i", 0.2461, 0.8686, 0.4538], ["H", "2i", 0.3335, 0.2367, 0.3821], ["H", "2i", 0.3851, 0.394, 0.498], ["H", "2i", 0.4194, 0.3655, 0.9604], ["O", "2i", 0.0842, 0.99, 0.2257], ["O", "2i", 0.3036, 0.5486, 0.6317], ["O", "2i", 0.3447, 0.5967, 0.1462], ["O", "2i", 0.4444, 0.8998, 0.0932], ["O", "2i", 0.4867, 0.0765, 0.663], ["O", "2i", 0.4975, 0.875, 0.7682], ["N", "2i", 0.0104, 0.3598, 0.6469], ["N", "2i", 0.0611, 0.7071, 0.8632], ["N", "2i", 0.0821, 0.8471, 0.5047], ["N", "2i", 0.274, 0.3633, 0.0311], ["N", "2i", 0.2856, 0.2991, 0.4687], ["Cl", "2i", 0.3874, 0.9827, 0.2203]], "relaxed_in": "r²SCAN+rVV10", "starting_structure": "a measured one from the Crystallography Open Database"}, "values": {"filled_shells": {"C 2p": {"electrons_per_atom": 2.1, "centre_eV": -6.58, "lower_mark_eV": -10.2, "upper_mark_eV": -1.5}, "H 1s": {"electrons_per_atom": 0.5, "centre_eV": -8.49, "lower_mark_eV": -11.1, "upper_mark_eV": -6.5}, "O 2p": {"electrons_per_atom": 4.7, "centre_eV": -4.23, "lower_mark_eV": -8.6, "upper_mark_eV": -1.9}, "N 2p": {"electrons_per_atom": 3.6, "centre_eV": -6.37, "lower_mark_eV": -10.6, "upper_mark_eV": -2.0}, "Cl 3p": {"electrons_per_atom": 1.4, "centre_eV": -9.02, "lower_mark_eV": -9.4, "upper_mark_eV": -7.1}}, "shares_within_0.3_eV_of_the_valence_band_top_percent": {"C 2p": 51, "O 2p": 31, "N 2p": 16, "the rest": 2}, "shares_within_0.3_eV_of_the_conduction_band_bottom_percent": {"C 2p": 60, "N 2p": 18, "O 2p": 18, "the rest": 5}, "shares_of_the_highest_filled_state_percent": {"C 2p": 54, "O 2p": 31, "N 2p": 14, "the rest": 2}, "shares_of_the_lowest_empty_state_percent": {"C 2p": 60, "O 2p": 18, "N 2p": 17, "the rest": 4}}, "ground_state": {"method": "r²SCAN+rVV10", "program": "our DFT code", "energy_above_hull_meV_per_atom": 415, "magnetic_order": "none"}, "notes_on_the_results": {"notes": ["What a shell has below the lowest energy that is counted, as in the 2s bands of N, O and F, is left out, so its count can be short. That limit may run through a band here, so the marks and centres of C 2p, H 1s and N 2p may depend on it."]}, "run_times": {"this_property": ["Our DFT code, r²SCAN+rVV10 single point with density of states (50 atoms, 54 k-points, 432-point k-mesh for the density of states): 1.8 min on 16 vCPUs (AMD EPYC)."]}}